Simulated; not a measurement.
{"formula": "SrAg11Zn", "space_group": "C2/m", "property": "Bader charges", "method": {"name": "r²SCAN, with Bader's analysis of the density", "program": "our DFT code", "known_error": "In our tests on over 100 crystals, our DFT code's and VASP's mean charges of an element differed by 0.01 e in the median, and by about 0.3 e at most, in perchlorates, where our DFT code's match a calculation with all the electrons."}, "notes": ["Sites are numbered by element in the order of the structure's list, and are given only where an element's atoms differ by 0.05 e or more.", "A Bader charge is not an oxidation state: in a salt it's usually smaller, and in an alloy it also counts how the atoms share the space.", "Our own script averages the atoms' charges, and gives any maximum of the density on a bond between two like atoms of a non-metal or metalloid to those atoms.", "Electrons between the atoms, as in an electride, count as an atom's unless the density has a maximum there."], "values": {"mean_charges_e": {"Sr": 1.44, "Ag": -0.15, "Zn": 0.24}, "charges_of_unlike_sites_e": {"Ag1": -0.2, "Ag2": -0.14, "Ag3": -0.21, "Ag4": -0.09}, "mean_basin_volumes_Å3": {"Sr": 19.2, "Ag": 19.4, "Zn": 14.4}}, "structure": {"cell": {"a": 5.435, "b": 13.424, "c": 7.188, "beta": 109.72}, "sites": [["Sr", "2a", 0, 0, 0], ["Ag", "2c", 0, 0, 0.5], ["Ag", "4e", 0.25, 0.25, 0], ["Ag", "8j", 0.0986, 0.3908, 0.2272], ["Ag", "8j", 0.1619, 0.1773, 0.3538], ["Zn", "2d", 0, 0.5, 0.5]], "relaxed_in": "r²SCAN", "starting_structure": "a calculated one from the Alexandria database"}, "ground_state": {"method": "r²SCAN", "program": "our DFT code", "energy_above_hull_meV_per_atom": 12, "magnetic_order": "none"}, "run_times": {"this_property": ["Our DFT code, r²SCAN single point with Bader charges (13 atoms, 420 k-points): 32 s on 16 vCPUs (Intel Xeon)."]}}